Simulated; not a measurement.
{"material": "amorphous Al₀.₆Zr₀.₄O₁.₇ on monolayer MoSe₂", "family": "amorphous insulators on monolayer channels", "design": {"channel": "MoSe2", "host": "Al", "guest": "Zr", "share": 0.4, "nitrogen": 0}, "what": "one periodic stack of amorphous Al₀.₆Zr₀.₄O₁.₇ and monolayer MoSe₂, with two interfaces", "formula": "Al30Mo12Zr20H8O89Se24", "method": "A stack is periodic, with one perfect trigonal prismatic sheet of 12 formula units between the two faces of a film of the insulator. The film was melted and quenched alone by the learned potential PET-MAD, with every mass set to 25 u, and four hydrogens on each face, which extra anions balance (two H₂O in an oxide). Restraints kept it within 21 Å, the anions apart, and each hydrogen on an anion near its face. That potential, with D3's dispersion, laid the sheet on the film and set the stack's height. Then r²SCAN+rVV10 relaxed its atoms for up to about eight steps at Γ, and r²SCAN at one other k-point lined up the sheet and the film's middle by the potentials at their atoms. The insulator's edges are medians over 6 cells of the glass alone, which PET-MAD quenched and r²SCAN relaxed. They are from PBE0 with 1/ε∞ of exact exchange, in one snapshot of PET-MAD's zero-point and 300 K vibrations. The sheet is cut from the 2H crystal, as r²SCAN+rVV10 relaxes that. Its edges are the free sheet's in HSE06, each moved as spin–orbit coupling moves r²SCAN's. The code is our DFT code, but for the crystal, the spin–orbit shifts and the glass's ε∞, which are VASP's.", "check_against_measurements": {"summary": "This method failed its check, against 20 barriers for holes by photoemission on MoS₂ and WS₂ of one or more layers. A change of insulator was 1.31 eV off (root mean square), where 0.5 was allowed and predicting no change gives 1.28. The values were 1.0 eV off, and the worst, one each of TiO₂ and ZnO, 2.5 eV. Three changes of channel on silica were 0.95 eV off, against 0.57. Six conduction edges by internal photoemission were from 0.4 eV too low to 1.4 eV too high. These figures are from before hydrogen was tethered to the anions in the melt. The channel's gap, which the barrier for electrons subtracts, is unchecked, as are the density, the permittivity and the bonds.", "properties": {}}, "caveats": ["The barriers rest on the dipoles of the film's faces, which the potential and the assumed amount of hydrogen set, and the standard errors leave that out. The potential feels no long-range field, and nothing keeps a film unpolarised. So a stack's barriers are for the film's middle, between faces whose own can differ by 2 eV. An insulator that is grown on a sheet may meet it quite differently, and its screening of the sheet's gap isn't included.", "A stack has a gap if r²SCAN gives it over 0.3 eV at its one k-point. The others are averaged in, and the mean is unsound if they are the majority.", "By our own rule, a cell is partly crystallised if its cations' strongest Bragg peak is over half a perfect crystal's. Glassy ones have 0.15 to 0.4 of it, and some lie between.", "The hybrid's gaps of these glasses can miss those of real films by about 2 eV either way. Silica's is 9.9 eV against a measured 8.9 (Afanas'ev and Stesmans, 2000).", "The quick quench leaves defects in some films, such as molecules of water, or silicon with under four anions."], "this_stack": {"electron_barrier_ev": 1.747, "hole_barrier_ev": 3.088, "r2scan_gap_at_one_k_point_ev": 1.999}, "mean_of_all_stacks": {"electron_barrier_ev": 1.943, "hole_barrier_ev": 2.895, "percent_with_a_gap": 100.0}, "partly_crystallised": false, "strongest_bragg_peak_of_the_cations": 0.252, "closest_pair_across_without_hydrogen": {"atoms": "Se–O", "angstrom": 3.03}, "hydrogens_on_no_anion": 0, "oxygens_with_two_or_more_hydrogens": 0, "quench_ps": 15.0, "structure_from_learned_potential": {"lattice_angstrom": [[11.46, 0.0, 0.0], [-5.73, 9.924, 0.0], [0.0, 0.0, 23.874]], "sites_fractional": [["Mo", 0.1415, 0.6867, 0.0728], ["Se", 0.8066, 0.3528, 0.0024], ["Se", 0.809, 0.3538, 0.1414], ["Mo", 0.3081, 0.0198, 0.073], ["Se", 0.9754, 0.6864, 0.0028], ["Se", 0.9741, 0.6872, 0.1414], ["Mo", 0.1429, 0.1871, 0.0714], ["Se", 0.8071, 0.8518, 0.0027], ["Se", 0.8087, 0.8542, 0.1413], ["Mo", 0.3099, 0.5198, 0.0725], ["Se", 0.9743, 0.1864, 0.0021], ["Se", 0.9744, 0.1884, 0.1388], ["Mo", 0.4736, 0.8518, 0.0734], ["Se", 0.144, 0.5212, 0.0031], ["Se", 0.1413, 0.5188, 0.141], ["Mo", 0.4748, 0.3531, 0.0726], ["Se", 0.143, 0.02, 0.0025], ["Se", 0.141, 0.0203, 0.1411], ["Mo", 0.6408, 0.686, 0.0726], ["Se", 0.3102, 0.3544, 0.0026], ["Se", 0.3074, 0.3519, 0.1416], ["Mo", 0.8065, 0.0188, 0.0717], ["Se", 0.4749, 0.6869, 0.0033], ["Se", 0.475, 0.6856, 0.1424], ["Mo", 0.6411, 0.1869, 0.0729], ["Se", 0.3076, 0.8531, 0.0044], ["Se", 0.3071, 0.8528, 0.1428], ["Mo", 0.8078, 0.5195, 0.0723], ["Se", 0.4745, 0.1861, 0.0034], ["Se", 0.475, 0.1869, 0.1422], ["Mo", 0.9752, 0.8538, 0.0718], ["Se", 0.6409, 0.5195, 0.003], ["Se", 0.6418, 0.5195, 0.1418], ["Mo", 0.9746, 0.3547, 0.0712], ["Se", 0.6374, 0.0189, 0.0044], ["Se", 0.6422, 0.02, 0.142], ["O", 0.8806, 0.5242, 0.646], ["O", 0.0776, 0.2796, 0.4628], ["Al", 0.8408, 0.2681, 0.8061], ["Al", 0.7923, 0.0081, 0.8179], ["O", 0.7849, 0.9372, 0.6494], ["Al", 0.3193, 0.6049, 0.3729], ["O", 0.0654, 0.6058, 0.7481], ["O", 0.1814, 0.5624, 0.6594], ["O", 0.5636, 0.2758, 0.4199], ["O", 0.6671, 0.4947, 0.5538], ["Zr", 0.0423, 0.0974, 0.5066], ["Al", 0.3632, 0.4422, 0.7169], ["Al", 0.8974, 0.8041, 0.7874], ["O", 0.013, 0.311, 0.6435], ["Al", 0.4439, 0.9239, 0.3368], ["Zr", 0.2018, 0.6571, 0.569], ["O", 0.2713, 0.1207, 0.7938], ["O", 0.4413, 0.3475, 0.7303], ["O", 0.5793, 0.3599, 0.8307], ["O", 0.7206, 0.984, 0.8901], ["O", 0.3951, 0.3063, 0.347], ["Zr", 0.6307, 0.8244, 0.3684], ["O", 0.3885, 0.9312, 0.4662], ["O", 0.9522, 0.514, 0.5406], ["O", 0.1466, 0.7581, 0.5177], ["Al", 0.2225, 0.9117, 0.4711], ["O", 0.3368, 0.4408, 0.6438], ["Al", 0.1753, 0.3571, 0.61], ["O", 0.7603, 0.2888, 0.5541], ["O", 0.1761, 0.2123, 0.5783], ["O", 0.9626, 0.2833, 0.35], ["O", 0.4978, 0.1881, 0.5204], ["Zr", 0.2873, 0.4363, 0.4797], ["Al", 0.7122, 0.6471, 0.4688], ["Al", 0.4179, 0.7888, 0.4663], ["O", 0.935, 0.1869, 0.8191], ["O", 0.8594, 0.2853, 0.7314], ["O", 0.2645, 0.4193, 0.3872], ["Al", 0.8148, 0.6947, 0.3486], ["O", 0.7669, 0.8041, 0.3095], ["O", 0.3093, 0.6862, 0.7952], ["O", 0.0017, 0.0689, 0.2512], ["O", 0.878, 0.9806, 0.4653], ["Zr", 0.8497, 0.1306, 0.6752], ["O", 0.3138, 0.6115, 0.4497], ["Zr", 0.9793, 0.4778, 0.3376], ["O", 0.1058, 0.1429, 0.3724], ["O", 0.8918, 0.5911, 0.3716], ["O", 0.9994, 0.0986, 0.7101], ["O", 0.1659, 0.4488, 0.5492], ["O", 0.431, 0.5545, 0.8639], ["O", 0.792, 0.7524, 0.7254], ["O", 0.6529, 0.0921, 0.6604], ["O", 0.4768, 0.6242, 0.3442], ["Zr", 0.9852, 0.4582, 0.6888], ["Al", 0.2048, 0.9476, 0.7777], ["O", 0.4174, 0.8204, 0.8988], ["Al", 0.8572, 0.7778, 0.5589], ["O", 0.7362, 0.5, 0.4542], ["Al", 0.5541, 0.9374, 0.8596], ["Al", 0.4954, 0.4894, 0.367], ["O", 0.8721, 0.4305, 0.8267], ["O", 0.1263, 0.6245, 0.8753], ["Al", 0.2398, 0.0984, 0.5816], ["Al", 0.0947, 0.2889, 0.3867], ["O", 0.6865, 0.732, 0.5346], ["Al", 0.1634, 0.8843, 0.3591], ["O", 0.7908, 0.0243, 0.3563], ["O", 0.4747, 0.8512, 0.7075], ["Zr", 0.1078, 0.1836, 0.7924], ["O", 0.4201, 0.7919, 0.3834], ["O", 0.9862, 0.4594, 0.437], ["Al", 0.7124, 0.4228, 0.3848], ["O", 0.126, 0.7797, 0.4185], ["Al", 0.7418, 0.4713, 0.8093], ["Al", 0.5882, 0.3604, 0.6962], ["O", 0.1807, 0.0162, 0.5168], ["Zr", 0.6233, 0.7998, 0.7069], ["O", 0.6827, 0.1172, 0.8205], ["O", 0.2362, 0.791, 0.6336], ["O", 0.3783, 0.0849, 0.6126], ["Al", 0.7892, 0.6095, 0.6823], ["O", 0.2993, 0.9285, 0.7232], ["O", 0.6138, 0.03, 0.5343], ["Zr", 0.9773, 0.6242, 0.463], ["O", 0.5504, 0.8891, 0.2921], ["O", 0.9997, 0.8518, 0.3382], ["Zr", 0.2735, 0.7209, 0.7138], ["O", 0.7401, 0.4791, 0.7355], ["O", 0.045, 0.8885, 0.7444], ["Zr", 0.5812, 0.143, 0.5927], ["O", 0.9009, 0.1482, 0.5439], ["O", 0.2958, 0.9126, 0.3162], ["O", 0.5824, 0.061, 0.3731], ["Zr", 0.5677, 0.1097, 0.4566], ["O", 0.4319, 0.9558, 0.815], ["Al", 0.2896, 0.7847, 0.8502], ["O", 0.6166, 0.5233, 0.6623], ["O", 0.5997, 0.8591, 0.4559], ["Al", 0.7822, 0.4425, 0.5829], ["Zr", 0.5383, 0.5669, 0.5973], ["O", 0.9364, 0.9504, 0.5695], ["Al", 0.4484, 0.6621, 0.8111], ["O", 0.537, 0.2011, 0.7378], ["Al", 0.2661, 0.9467, 0.6536], ["O", 0.7771, 0.1932, 0.4469], ["O", 0.5491, 0.7238, 0.6337], ["O", 0.9603, 0.5101, 0.2573], ["O", 0.8888, 0.727, 0.496], ["O", 0.6373, 0.3208, 0.6322], ["Al", 0.0184, 0.6236, 0.8197], ["O", 0.3109, 0.2662, 0.4612], ["O", 0.1819, 0.2468, 0.8688], ["O", 0.4161, 0.4396, 0.5389], ["O", 0.1749, 0.5747, 0.3379], ["O", 0.1426, 0.9881, 0.6381], ["Al", 0.2714, 0.1844, 0.396], ["O", 0.4657, 0.6108, 0.7416], ["Zr", 0.9367, 0.9903, 0.3233], ["Al", 0.7777, 0.1766, 0.37], ["O", 0.6541, 0.5154, 0.343], ["Zr", 0.7367, 0.9488, 0.5214], ["O", 0.5202, 0.5193, 0.4423], ["O", 0.7366, 0.0058, 0.7436], ["O", 0.7696, 0.3253, 0.3493], ["O", 0.2103, 0.3531, 0.7541], ["O", 0.3798, 0.7396, 0.5403], ["O", 0.7419, 0.7401, 0.4071], ["Zr", 0.926, 0.326, 0.5042], ["O", 0.5914, 0.8291, 0.81], ["Al", 0.447, 0.2503, 0.7873], ["O", 0.8734, 0.6522, 0.8197], ["Zr", 0.5292, 0.3652, 0.4903], ["O", 0.1568, 0.8132, 0.8246], ["O", 0.8994, 0.9394, 0.8198], ["O", 0.8666, 0.7326, 0.6274], ["Zr", 0.9559, 0.9249, 0.669], ["Zr", 0.5578, 0.0388, 0.7474], ["O", 0.2469, 0.0251, 0.4072], ["H", 0.5122, 0.8199, 0.264], ["H", 0.0046, 0.1351, 0.2256], ["H", 0.4548, 0.2784, 0.3311], ["H", 0.0405, 0.569, 0.2366], ["H", 0.3663, 0.4598, 0.8643], ["H", 0.1275, 0.5459, 0.8885], ["H", 0.7245, 0.9146, 0.9116], ["H", 0.1312, 0.2515, 0.8999]]}, "structure_after_r2scan": {"lattice_angstrom": [[11.46, 0.0, 0.0], [-5.73, 9.924, 0.0], [0.0, 0.0, 23.874]], "sites_fractional": [["Mo", 0.1164, 0.6946, 0.0741], ["Se", 0.7826, 0.3611, 0.0041], ["Se", 0.7828, 0.3607, 0.144], ["Mo", 0.2835, 0.0271, 0.0739], ["Se", 0.9498, 0.6937, 0.0043], ["Se", 0.9497, 0.6947, 0.1439], ["Mo", 0.1168, 0.1937, 0.0739], ["Se", 0.7821, 0.859, 0.0052], ["Se", 0.784, 0.8613, 0.1439], ["Mo", 0.2847, 0.5274, 0.0747], ["Se", 0.9492, 0.1938, 0.0042], ["Se", 0.9489, 0.1949, 0.1424], ["Mo", 0.4485, 0.8594, 0.0746], ["Se", 0.1178, 0.5272, 0.0052], ["Se", 0.1171, 0.5274, 0.1431], ["Mo", 0.4502, 0.3604, 0.0744], ["Se", 0.1171, 0.0273, 0.004], ["Se", 0.1177, 0.027, 0.1432], ["Mo", 0.6161, 0.6932, 0.075], ["Se", 0.2844, 0.3615, 0.0048], ["Se", 0.283, 0.3595, 0.1441], ["Mo", 0.7821, 0.0268, 0.0739], ["Se", 0.4504, 0.6936, 0.005], ["Se", 0.4501, 0.694, 0.1448], ["Mo", 0.6165, 0.1947, 0.0742], ["Se", 0.283, 0.8602, 0.0046], ["Se", 0.2824, 0.8606, 0.1442], ["Mo", 0.7831, 0.5273, 0.0743], ["Se", 0.4501, 0.1944, 0.0043], ["Se", 0.4498, 0.1936, 0.144], ["Mo", 0.9505, 0.8609, 0.0739], ["Se", 0.6163, 0.5274, 0.0047], ["Se", 0.6167, 0.5267, 0.1444], ["Mo", 0.9488, 0.361, 0.0739], ["Se", 0.6137, 0.0266, 0.0054], ["Se", 0.6161, 0.0274, 0.1439], ["O", 0.8861, 0.5229, 0.6451], ["O", 0.086, 0.2798, 0.4618], ["Al", 0.8479, 0.2664, 0.8059], ["Al", 0.7943, 0.0031, 0.8181], ["O", 0.7941, 0.937, 0.6489], ["Al", 0.3256, 0.6029, 0.3717], ["O", 0.0718, 0.6046, 0.7474], ["O", 0.1876, 0.5617, 0.6595], ["O", 0.5683, 0.2719, 0.4193], ["O", 0.6729, 0.4928, 0.5534], ["Zr", 0.0493, 0.0951, 0.505], ["Al", 0.3702, 0.4422, 0.7164], ["Al", 0.9012, 0.8005, 0.7875], ["O", 0.0194, 0.3097, 0.6424], ["Al", 0.4508, 0.9217, 0.3355], ["Zr", 0.2088, 0.6538, 0.5684], ["O", 0.2747, 0.1171, 0.792], ["O", 0.4474, 0.3464, 0.7298], ["O", 0.5843, 0.3545, 0.8294], ["O", 0.7259, 0.989, 0.8906], ["O", 0.4001, 0.3021, 0.3459], ["Zr", 0.6369, 0.821, 0.3675], ["O", 0.3955, 0.9283, 0.4661], ["O", 0.959, 0.511, 0.5403], ["O", 0.1533, 0.7546, 0.5167], ["Al", 0.2289, 0.908, 0.4703], ["O", 0.3434, 0.4404, 0.6432], ["Al", 0.1818, 0.3539, 0.6093], ["O", 0.7653, 0.2858, 0.5526], ["O", 0.1821, 0.2088, 0.5779], ["O", 0.9692, 0.2805, 0.3497], ["O", 0.5044, 0.1855, 0.52], ["Zr", 0.2956, 0.4347, 0.4787], ["Al", 0.717, 0.6438, 0.4683], ["Al", 0.4247, 0.7858, 0.4653], ["O", 0.9397, 0.1829, 0.8182], ["O", 0.8689, 0.2848, 0.7311], ["O", 0.2737, 0.4172, 0.3862], ["Al", 0.8199, 0.6915, 0.3478], ["O", 0.7727, 0.8017, 0.3093], ["O", 0.3175, 0.6877, 0.7953], ["O", 0.0059, 0.0781, 0.2531], ["O", 0.8863, 0.9808, 0.4631], ["Zr", 0.8575, 0.1294, 0.6749], ["O", 0.319, 0.6085, 0.4483], ["Zr", 0.9838, 0.4749, 0.3374], ["O", 0.1126, 0.1399, 0.3734], ["O", 0.8964, 0.5883, 0.3721], ["O", 0.0079, 0.0975, 0.7098], ["O", 0.1732, 0.4461, 0.5488], ["O", 0.4447, 0.5586, 0.8632], ["O", 0.7958, 0.7496, 0.7252], ["O", 0.6616, 0.0911, 0.6599], ["O", 0.483, 0.6216, 0.3436], ["Zr", 0.9912, 0.4571, 0.688], ["Al", 0.2086, 0.9443, 0.7769], ["O", 0.421, 0.8245, 0.8996], ["Al", 0.8626, 0.7753, 0.5583], ["O", 0.74, 0.4958, 0.454], ["Al", 0.5588, 0.941, 0.8608], ["Al", 0.498, 0.4848, 0.3663], ["O", 0.8787, 0.4287, 0.8258], ["O", 0.1313, 0.623, 0.8747], ["Al", 0.2449, 0.0944, 0.5808], ["Al", 0.1029, 0.2876, 0.3857], ["O", 0.6922, 0.7291, 0.5335], ["Al", 0.1695, 0.8805, 0.3582], ["O", 0.7968, 0.0212, 0.3565], ["O", 0.4814, 0.8497, 0.7074], ["Zr", 0.1146, 0.1864, 0.7924], ["O", 0.426, 0.7899, 0.3826], ["O", 0.9902, 0.4564, 0.4366], ["Al", 0.7166, 0.4193, 0.3844], ["O", 0.1324, 0.7759, 0.4176], ["Al", 0.7468, 0.4678, 0.8089], ["Al", 0.5935, 0.3572, 0.6953], ["O", 0.1866, 0.0125, 0.5158], ["Zr", 0.6305, 0.7996, 0.7058], ["O", 0.6883, 0.1169, 0.8194], ["O", 0.2489, 0.7903, 0.6322], ["O", 0.3841, 0.0826, 0.6121], ["Al", 0.794, 0.6073, 0.6819], ["O", 0.3008, 0.9225, 0.7223], ["O", 0.6212, 0.0267, 0.5341], ["Zr", 0.9829, 0.6219, 0.4627], ["O", 0.5584, 0.8873, 0.2917], ["O", 0.0058, 0.8494, 0.3377], ["Zr", 0.2795, 0.7192, 0.7136], ["O", 0.7457, 0.4759, 0.7347], ["O", 0.0481, 0.8835, 0.7438], ["Zr", 0.5875, 0.1394, 0.5924], ["O", 0.9087, 0.1466, 0.5425], ["O", 0.3022, 0.9096, 0.3152], ["O", 0.5889, 0.058, 0.3727], ["Zr", 0.5741, 0.1071, 0.456], ["O", 0.4371, 0.957, 0.8142], ["Al", 0.2936, 0.7832, 0.8506], ["O", 0.6216, 0.5201, 0.6616], ["O", 0.6063, 0.8554, 0.4551], ["Al", 0.7879, 0.4393, 0.5822], ["Zr", 0.5447, 0.5648, 0.5964], ["O", 0.9402, 0.9481, 0.5673], ["Al", 0.457, 0.6646, 0.811], ["O", 0.5403, 0.1969, 0.7357], ["Al", 0.2721, 0.9432, 0.6525], ["O", 0.7827, 0.188, 0.4467], ["O", 0.5593, 0.7239, 0.6327], ["O", 0.9556, 0.5103, 0.2591], ["O", 0.8943, 0.724, 0.4955], ["O", 0.6439, 0.3178, 0.6314], ["Al", 0.0231, 0.6206, 0.8193], ["O", 0.3174, 0.2631, 0.4605], ["O", 0.1974, 0.2594, 0.8658], ["O", 0.4219, 0.4364, 0.5384], ["O", 0.1794, 0.5691, 0.3373], ["O", 0.1465, 0.981, 0.6363], ["Al", 0.279, 0.1805, 0.3955], ["O", 0.4729, 0.6114, 0.7412], ["Zr", 0.9432, 0.989, 0.3238], ["Al", 0.7842, 0.1733, 0.3699], ["O", 0.6585, 0.5127, 0.3432], ["Zr", 0.7457, 0.9484, 0.5203], ["O", 0.5243, 0.5154, 0.4418], ["O", 0.7433, 0.0038, 0.7428], ["O", 0.7758, 0.3223, 0.3503], ["O", 0.2158, 0.3539, 0.7525], ["O", 0.3862, 0.734, 0.539], ["O", 0.7477, 0.7368, 0.4067], ["Zr", 0.9329, 0.3244, 0.5038], ["O", 0.5985, 0.8329, 0.8107], ["Al", 0.451, 0.246, 0.7863], ["O", 0.8779, 0.6487, 0.8189], ["Zr", 0.5353, 0.3616, 0.4901], ["O", 0.161, 0.8107, 0.8239], ["O", 0.9027, 0.9358, 0.8191], ["O", 0.8711, 0.7313, 0.6272], ["Zr", 0.9628, 0.9229, 0.6693], ["Zr", 0.5643, 0.0366, 0.7472], ["O", 0.2537, 0.021, 0.4066], ["H", 0.5272, 0.8272, 0.2601], ["H", 0.9933, 0.1397, 0.2297], ["H", 0.457, 0.2744, 0.3272], ["H", 0.0301, 0.5674, 0.2351], ["H", 0.378, 0.4646, 0.8658], ["H", 0.129, 0.5465, 0.8923], ["H", 0.7331, 0.9252, 0.915], ["H", 0.1734, 0.2499, 0.9048]]}, "definitions": "The barrier for holes is the channel's valence edge less the insulator's, and that for electrons is the insulator's conduction edge less the channel's. By our own rule, the glass's valence edge passes over one filled level for every 20 anions, which in oxides usually puts it 0.2 to 0.7 eV under the highest, and with nitrogen can put it further. Its conduction edge passes over up to as many empty levels that are spread over fewer than ten atoms.", "run_times": ["r²SCAN and HSE06 on the channel in our DFT code, 2 runs (3 to 12 atoms): 10 to 58 s each on 16 vCPUs (AMD EPYC).", "melt, quench and vibrations of the glass with PET-MAD, 6 runs (108 atoms): 985 to 3,198 s each on 4 vCPUs (AMD EPYC, Intel Xeon).", "r²SCAN relaxation of the glass in our DFT code, 6 runs (108 atoms): 69 to 282 s each on 16 vCPUs (AMD EPYC, Intel Xeon).", "levels of the glass in our DFT code, once with HSE06 and twice with dielectric-dependent PBE0, 6 runs (108 atoms): 236 to 320 s each on 16 vCPUs (AMD EPYC).", "melt and quench of the film with PET-MAD, 16 runs (147 atoms): 2,376 to 3,524 s each on 4 vCPUs (AMD EPYC).", "relaxation of the sheet on the film with PET-MAD and D3, 16 runs (183 atoms): 466 to 1,079 s each on 4 vCPUs (AMD EPYC).", "r²SCAN+rVV10 relaxation of the stack in our DFT code, 16 runs (183 atoms): 92 to 202 s each on 16 vCPUs (AMD EPYC, Intel Xeon)."]}